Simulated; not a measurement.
{"material": "amorphous Hf₆₁Y₃₁Si₈ oxynitride with 8% N", "family": "amorphous high-κ oxides", "design": {"base": "Hf", "second": "Y", "second_percent": 31, "third": "Si", "third_percent": 8, "fourth": null, "fourth_percent": 0, "nitrogen": 8}, "nominal_atomic_percent": {"Hf": 21.99, "N": 5.12, "O": 58.84, "Si": 2.88, "Y": 11.18}, "method": "One cell of this glass, which learned potentials quenched from the melt and DFT then relaxed. One cell's values scatter about the glass's. Springs kept the hot anions from pairing. So fast a quench leaves more disorder than a real glass has, and the composition may really crystallise or unmix. VASP then calculated the cells in r²SCAN+rVV10 at one k-point, without spin. A cell counts as relaxed if no force is over 0.15 eV/Å. A learned potential proposes how the ions follow a strain or a field, and directions in which it slides are pinned. That can leave one cell's modulus a fifth too high. The moduli are Voigt's averages, an upper bound. Neighbours are counted within 1.32 times the cation's usual distance to its three nearest anions, and their means are over the cations. The mean bond length averages each kind of bond's median. The formation energy is from the elements' crystals and molecules, whose runs had their own cutoff and k-meshes, with no correction. The electrons' responses are plain r²SCAN's. The spectrum is of independent electrons on a finer mesh, with the empty bands raised by HSE06's shift. Tauc's line is fitted where α is 30,000 to 200,000 per cm, and no gap is given where it ends well below the cells' lowest transitions. The index is at 633 nm, from ε∞ in a finite field, with that spectrum's dispersion.", "check_against_measurements": {"summary": "Against measurements on dense films and bulk glasses of oxides and oxynitrides, this method's mean error, and its root-mean-square error in a change, were: density 1% low and 5% (45 cases); Young's modulus 18% low and 21% (29 cases); index 1% high and 3% (34 cases); dielectric constant κ 3% low and 37% (76 cases); Tauc gap 13% low and 23% (31 cases, and 1 with no value). Over amorphous materials of all sorts, they were 1% high and 2% for 50 bond lengths, and 1% high and 13% for 53 coordination numbers. No formation energy or thermal conductivity was compared.", "properties": {"density": {"bar": "met", "least_change_taken_as_resolved": "12%"}, "Young's modulus": {"bar": "missed, with an error in a change of 21% (23% among films), against a bar of 11% and 64% for predicting no change", "least_change_taken_as_resolved": "26%"}, "refractive index": {"bar": "missed, with an error in a change of 4.1% among films, against a bar of 3.5% and 19% for predicting no change", "least_change_taken_as_resolved": "7%"}, "dielectric constant κ": {"bar": "missed, with an error in a change of 37% (45% among films), against a bar of 15% and 90% for predicting no change", "least_change_taken_as_resolved": "57%"}, "Tauc gap": {"bar": "missed, with an error in a change of 23%, against a bar of 9% and 39% for predicting no change", "least_change_taken_as_resolved": "26%"}, "mean bond length": {"bar": "missed, with an error in a change of 2.7% among films, against a bar of 2% and 22% for predicting no change", "least_change_taken_as_resolved": "4%"}, "mean coordination number": {"bar": "missed, with an error in a change of 13% (15% among films), against a bar of 10% and 69% for predicting no change", "least_change_taken_as_resolved": "17%"}}}, "atoms_in_the_cell": {"Hf": 22, "N": 5, "O": 59, "Si": 3, "Y": 11}, "density_g_per_cm3": 7.591, "youngs_modulus_gpa": 120.726, "mean_coordination": 6.028, "mean_bond_length_angstrom": 2.144, "formation_energy_ev_per_atom": -3.548, "static_dielectric_constant": 17.146, "refractive_index": 2.053, "tauc_gap_ev": 4.726, "bulk_modulus_gpa": 121.097, "shear_modulus_gpa": 45.255, "electronic_dielectric_constant": 4.079, "hse06_gap_between_levels_at_gamma_ev": 4.797, "failures": [], "structure_from_the_learned_potential": {"cubic_cell_side_angstrom": 10.979, "positions_angstrom": {"Hf": [[8.869, 9.179, 3.605], [6.923, 6.405, 1.787], [1.129, 6.537, 3.98], [10.499, 1.808, 10.249], [7.188, 0.952, 9.662], [10.665, 6.879, 0.957], [2.489, 5.489, 10.334], [5.681, 1.619, 7.109], [4.516, 2.376, 1.144], [8.953, 6.009, 4.542], [3.891, 4.885, 3.209], [3.0, 2.643, 9.295], [5.358, 7.611, 9.937], [9.073, 3.434, 7.171], [6.761, 3.485, 4.097], [9.826, 1.696, 3.451], [3.258, 7.72, 1.777], [3.464, 8.544, 5.048], [9.04, 0.307, 6.946], [0.262, 8.93, 5.961], [0.338, 9.926, 1.394], [3.67, 10.437, 9.471]], "N": [[1.261, 8.054, 1.929], [7.519, 2.056, 7.724], [2.212, 4.759, 4.484], [1.766, 7.531, 5.798], [5.509, 0.249, 8.587]], "O": [[3.935, 3.917, 10.675], [1.294, 2.694, 10.547], [3.695, 1.185, 10.662], [3.198, 6.974, 3.739], [7.584, 4.78, 7.969], [8.232, 4.174, 5.391], [5.085, 6.427, 2.321], [9.217, 9.753, 5.524], [9.104, 6.818, 10.663], [8.024, 6.816, 6.153], [10.716, 5.633, 5.322], [10.121, 2.551, 1.447], [6.625, 8.057, 0.63], [7.951, 2.155, 3.044], [10.896, 10.515, 7.178], [1.642, 0.24, 1.938], [4.545, 8.785, 8.607], [5.078, 7.856, 6.025], [10.106, 10.775, 2.99], [7.198, 7.983, 8.909], [10.627, 5.704, 2.629], [0.126, 8.484, 10.487], [2.597, 5.544, 1.7], [7.031, 10.898, 6.132], [5.949, 1.74, 4.899], [6.233, 2.357, 10.941], [10.355, 10.944, 10.865], [4.686, 10.515, 5.2], [5.335, 4.731, 4.864], [0.844, 3.299, 6.36], [3.053, 3.04, 2.391], [8.632, 2.463, 10.203], [2.735, 0.978, 8.219], [4.184, 9.345, 0.207], [5.592, 3.671, 2.426], [10.76, 7.976, 7.872], [8.316, 10.456, 8.677], [9.512, 8.718, 1.643], [1.845, 10.144, 5.219], [4.858, 0.84, 2.356], [6.975, 5.114, 0.263], [7.286, 10.695, 0.264], [4.705, 3.045, 8.058], [6.989, 10.288, 3.59], [3.746, 6.906, 10.903], [10.215, 4.853, 8.0], [2.569, 1.985, 5.075], [3.902, 9.257, 3.043], [7.852, 7.45, 3.359], [2.329, 4.401, 8.612], [10.281, 1.842, 8.168], [9.552, 1.716, 5.515], [0.488, 2.81, 3.74], [1.923, 9.533, 8.968], [1.737, 6.868, 9.0], [5.208, 6.01, 8.72], [7.91, 4.916, 2.95], [0.62, 5.352, 0.062], [10.376, 7.927, 4.297]], "Si": [[6.152, 0.086, 4.752], [1.579, 3.287, 4.903], [0.933, 8.278, 9.074]], "Y": [[1.157, 5.527, 7.091], [6.018, 5.933, 6.58], [6.084, 4.158, 9.467], [8.911, 6.519, 8.411], [1.26, 1.105, 6.721], [8.611, 9.07, 10.532], [6.273, 9.274, 7.399], [5.73, 9.991, 1.636], [3.009, 0.465, 3.531], [7.969, 3.314, 1.135], [1.016, 3.786, 1.732]]}}, "structure_relaxed_by_dft": {"cubic_cell_side_angstrom": 10.951, "positions_angstrom": {"Hf": [[8.844, 9.147, 3.614], [6.919, 6.395, 1.761], [1.14, 6.517, 3.978], [10.477, 1.814, 10.23], [7.171, 0.953, 9.63], [10.613, 6.865, 0.985], [2.469, 5.465, 10.325], [5.651, 1.614, 7.069], [4.495, 2.37, 1.137], [8.951, 5.988, 4.506], [3.895, 4.866, 3.203], [3.007, 2.641, 9.261], [5.334, 7.601, 9.895], [9.074, 3.421, 7.146], [6.752, 3.482, 4.078], [9.806, 1.683, 3.432], [3.258, 7.695, 1.771], [3.473, 8.519, 5.032], [9.007, 0.307, 6.928], [0.256, 8.911, 5.944], [0.329, 9.897, 1.394], [3.662, 10.417, 9.428]], "N": [[1.251, 8.017, 1.944], [7.496, 2.058, 7.688], [2.215, 4.748, 4.478], [1.771, 7.509, 5.784], [5.504, 0.246, 8.549]], "O": [[3.935, 3.907, 10.651], [1.304, 2.701, 10.529], [3.688, 1.174, 10.629], [3.206, 6.942, 3.731], [7.574, 4.773, 7.938], [8.204, 4.174, 5.374], [5.075, 6.404, 2.291], [9.167, 9.71, 5.537], [9.057, 6.812, 10.655], [8.027, 6.812, 6.131], [10.696, 5.608, 5.325], [10.092, 2.526, 1.44], [6.602, 8.046, 0.616], [7.927, 2.134, 3.041], [10.856, 10.481, 7.171], [1.628, 0.255, 1.932], [4.526, 8.77, 8.553], [5.082, 7.827, 5.998], [10.101, 10.729, 3.02], [7.173, 7.96, 8.882], [10.562, 5.69, 2.658], [0.132, 8.463, 10.483], [2.588, 5.523, 1.696], [7.009, 10.897, 6.107], [5.911, 1.745, 4.864], [6.209, 2.345, 10.905], [10.317, 10.917, 10.834], [4.67, 10.487, 5.204], [5.314, 4.706, 4.85], [0.812, 3.292, 6.351], [3.042, 3.026, 2.394], [8.609, 2.47, 10.157], [2.747, 0.982, 8.172], [4.173, 9.318, 0.19], [5.586, 3.655, 2.405], [10.733, 7.95, 7.856], [8.286, 10.421, 8.645], [9.487, 8.702, 1.648], [1.828, 10.12, 5.202], [4.85, 0.837, 2.357], [6.967, 5.093, 0.251], [7.268, 10.683, 0.269], [4.696, 3.055, 8.026], [6.972, 10.251, 3.58], [3.744, 6.872, 10.877], [10.194, 4.83, 8.015], [2.563, 1.987, 5.081], [3.9, 9.234, 3.032], [7.836, 7.423, 3.338], [2.323, 4.391, 8.594], [10.255, 1.829, 8.148], [9.538, 1.714, 5.493], [0.488, 2.8, 3.734], [1.903, 9.525, 8.925], [1.739, 6.856, 8.998], [5.197, 6.0, 8.687], [7.884, 4.895, 2.927], [0.596, 5.343, 0.086], [10.349, 7.899, 4.292]], "Si": [[6.131, 0.096, 4.725], [1.569, 3.285, 4.902], [0.924, 8.263, 9.059]], "Y": [[1.152, 5.516, 7.092], [6.025, 5.905, 6.559], [6.077, 4.149, 9.435], [8.886, 6.5, 8.389], [1.237, 1.093, 6.704], [8.588, 9.058, 10.502], [6.274, 9.237, 7.355], [5.716, 9.96, 1.632], [3.0, 0.472, 3.53], [7.931, 3.288, 1.128], [1.014, 3.771, 1.732]]}}, "run_times": ["melt and quench on the learned potential PET-MAD-S 1.6 (with VASP's single points, to correct its pressure), 6 runs (97 to 100 atoms): 4,860 to 9,327 s each on 4 vCPUs (AMD EPYC, Intel Xeon).", "r²SCAN+rVV10 relaxation in VASP, 6 runs (97 to 100 atoms): 316 to 984 s each on 16 vCPUs (AMD EPYC, Intel Xeon).", "r²SCAN response to a field in VASP, 4 runs (97 to 100 atoms): 1,032 to 2,131 s each on 16 vCPUs (AMD EPYC, Intel Xeon).", "r²SCAN+rVV10 force constants in VASP, 4 runs (97 to 100 atoms): 682 to 1,213 s each on 16 vCPUs (AMD EPYC, Intel Xeon).", "r²SCAN+rVV10 elastic constants in VASP, 5 runs (97 to 100 atoms): 964 to 1,783 s each on 16 vCPUs (AMD EPYC, Intel Xeon).", "HSE06 levels in VASP, 4 runs (97 to 100 atoms): 280 to 319 s each on 16 vCPUs (AMD EPYC, Intel Xeon).", "r²SCAN optical spectrum in VASP, 4 runs (97 to 100 atoms): 580 to 1,190 s each on 16 vCPUs (AMD EPYC).", "r²SCAN+rVV10 elastic constants in VASP, with no result: 866 s on 16 vCPUs (AMD EPYC)."]}